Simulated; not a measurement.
{"formula": "MgTiIrIn", "space_group": "P4mm", "property": "Mössbauer parameters", "of": {"nucleus": "193Ir"}, "method": {"name": "r²SCAN", "program": "dft", "known_error": "These runs use the DFT code's usual PAW data, as the ground state did."}, "notes": ["The hyperfine field rests on the calculated magnetic order, leaves out its orbital and dipolar parts, which can be as large, and isn't given as a value. It has hardly been tested at this nucleus, and may be several times off.", "Spin–orbit coupling is left out, which can move the gradients at and beside Ir and In. In our tests it moved some heavy elements' by next to nothing, and Bi's in Bi₂Se₃ by over half.", "The gradients are those of the magnetic state, whose order, uneven filling of the orbitals or slight distortion can give a site a gradient or an asymmetry that the structure's symmetry forbids."], "caution": "The crystal's structure or ground state is in some doubt; see the notes after the results.", "values": {"sites": {"Ir": {"isomer_shift_mm_per_s": 1.04, "quadrupole_splitting_mm_per_s": 0.44, "Vzz_1e21_V_per_m2": 2.88, "asymmetry": 0, "Vzz_axis": "along c", "contact_hyperfine_field_T": null}}}, "structure": {"cell": {"a": 3.052, "c": 7.61}, "sites": [["Mg", "1a", 0, 0, 0], ["Ti", "1a", 0, 0, 0.4186], ["Ir", "1b", 0.5, 0.5, 0.2276], ["In", "1b", 0.5, 0.5, 0.6954]], "relaxed_in": "r²SCAN", "starting_structure": "a calculated one from the Alexandria database"}, "ground_state": {"method": "r²SCAN", "program": "dft", "energy_above_hull_meV_per_atom": 18, "magnetic_order": "antiferromagnetic", "kind_of_order_is_decided_in_this_method": false}, "notes_on_the_results": {"notes": ["The parameters are for atoms at rest. Velocities are for the γ ray of 73 keV. The splitting has the sign of eQVzz, for the ground level's tabulated quadrupole moment Q of +751 mb (Stone, IAEA, INDC(NDS)-0833, 2021).", "At Ir the calculation gives a contact hyperfine field of size 12.0 T.", "By Löwdin's projections in the DFT code, Ir's d orbitals hold 8.21 electrons, and dxy + dx²−y² − (dxz + dyz)/2 − dz² is −0.19, with z along the axis of Vzz. These counts move charge from anions to cations, so they compare only between sites with like neighbours, and to about 0.03 electron. A positive imbalance makes Vzz more positive, but uneven p orbitals, which aren't counted, often outweigh it.", "The isomer shift is against Ir metal, from the density at the nucleus by a straight line that is fitted to the measured shifts of 7 sites. So few sites make the known error itself unsure, and five of them are complex ions, which we calculated in salts of our own choice.", "The remaining notes are on the crystal's structure and ground state.", "The magnetic order is undecided, since the lowest states are too close to rank with confidence. DFT often gives a metal weak moments that the real one lacks, so this one's may not be real."]}, "run_times": {"this_property": ["r²SCAN single point with electric field gradients (8 atoms, 2,888 k-points, spin-polarised): 78 s on 16 vCPUs (Intel Xeon).", "r²SCAN single point with electric field gradients on a coarser k-mesh as a check (8 atoms, 1,350 k-points, spin-polarised): 5.8 min on 4 vCPUs (Intel Xeon).", "r²SCAN single point (8 atoms, 1,452 k-points, spin-polarised): 78 s on 16 vCPUs (AMD EPYC).", "Together these used 65 vCPU-minutes."]}}